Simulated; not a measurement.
{"material": "amorphous Hf₅₅Al₄₅ oxide", "family": "amorphous high-κ oxides", "design": {"base": "Al", "second": "Hf", "second_percent": 55, "third": null, "third_percent": 0, "fourth": null, "fourth_percent": 0, "nitrogen": 0}, "nominal_atomic_percent": {"Al": 16.22, "Hf": 19.82, "O": 63.96}, "method": "The learned potential PET-MAD-S 1.6 cooled 6 melts of about 99 atoms (starting temperature 3800 to 4300 K) at 84 to 95 K/ps, with its pressure corrected to DFT's, to 45% of their starting temperature, and then to 300 K in a few ps. r²SCAN+rVV10 then relaxed each glass's atoms and volume at 0 K. Springs kept the hot anions from pairing. So fast a quench leaves more disorder than a real glass has, and the composition may really crystallise or unmix. VASP then calculated the cells in r²SCAN+rVV10 at one k-point, without spin. A cell counts as relaxed if no force is over 0.15 eV/Å. A learned potential proposes how the ions follow a strain or a field, and directions in which it slides are pinned. That can leave one cell's modulus a fifth too high. The moduli are Voigt's averages, an upper bound. Neighbours are counted within 1.32 times the cation's usual distance to its three nearest anions, and their means are over the cations. The mean bond length averages each kind of bond's median. The formation energy is from the elements' crystals and molecules, whose runs had their own cutoff and k-meshes, with no correction. The electrons' responses are plain r²SCAN's. The spectrum is of independent electrons on a finer mesh, with the empty bands raised by HSE06's shift. Tauc's line is fitted where α is 30,000 to 200,000 per cm, and no gap is given where it ends well below the cells' lowest transitions. The index is at 633 nm, from ε∞ in a finite field, with that spectrum's dispersion.", "check_against_measurements": {"summary": "Against measurements on dense films and bulk glasses of oxides and oxynitrides, this method's mean error, and its root-mean-square error in a change, were: density 1% low and 5% (45 cases); Young's modulus 18% low and 21% (29 cases); index 1% high and 3% (34 cases); dielectric constant κ 3% low and 37% (76 cases); Tauc gap 13% low and 23% (31 cases, and 1 with no value). Over amorphous materials of all sorts, they were 1% high and 2% for 50 bond lengths, and 1% high and 13% for 53 coordination numbers. No formation energy or thermal conductivity was compared.", "properties": {"density": {"bar": "met", "least_change_taken_as_resolved": "12%"}, "Young's modulus": {"bar": "missed, with an error in a change of 21% (23% among films), against a bar of 11% and 64% for predicting no change", "least_change_taken_as_resolved": "26%"}, "refractive index": {"bar": "missed, with an error in a change of 4.1% among films, against a bar of 3.5% and 19% for predicting no change", "least_change_taken_as_resolved": "7%"}, "dielectric constant κ": {"bar": "missed, with an error in a change of 37% (45% among films), against a bar of 15% and 90% for predicting no change", "least_change_taken_as_resolved": "57%"}, "Tauc gap": {"bar": "missed, with an error in a change of 23%, against a bar of 9% and 39% for predicting no change", "least_change_taken_as_resolved": "26%"}, "mean bond length": {"bar": "missed, with an error in a change of 2.7% among films, against a bar of 2% and 22% for predicting no change", "least_change_taken_as_resolved": "4%"}, "mean coordination number": {"bar": "missed, with an error in a change of 13% (15% among films), against a bar of 10% and 69% for predicting no change", "least_change_taken_as_resolved": "17%"}}}, "density_g_per_cm3": {"mean": 7.236, "standard_error": 0.092, "cells": 6}, "youngs_modulus_gpa": {"mean": 162.66, "standard_error": 8.398, "cells": 6}, "refractive_index": {"mean": 1.95, "standard_error": 0.013, "cells": 4}, "static_dielectric_constant": {"mean": 15.172, "standard_error": 0.666, "cells": 4}, "tauc_gap_ev": {"mean": 5.676, "standard_error": 0.06, "cells": 4}, "mean_coordination": {"mean": 5.65, "standard_error": 0.073, "cells": 6}, "mean_bond_length_angstrom": {"mean": 1.997, "standard_error": 0.004, "cells": 6}, "formation_energy_ev_per_atom": {"mean": -3.515, "standard_error": 0.007, "cells": 6}, "reuss_lower_bound_on_youngs_modulus_gpa": 149.34, "neighbours": {"Al": {"O": {"number": 4.656, "median_distance_angstrom": 1.813}}, "Hf": {"O": {"number": 6.458, "median_distance_angstrom": 2.106}}, "O": {"Al": {"number": 1.176, "median_distance_angstrom": 1.813}, "Hf": {"number": 2.005, "median_distance_angstrom": 2.106}}}, "spectrum": {"note": "Near and below the gap it includes the defect states that so fast a quench leaves.", "photon_energy_ev": [4.7, 5.2, 5.7, 6.2, 6.7, 7.2, 7.7, 8.2, 8.7], "epsilon_2": [0.0, 0.0, 0.046, 0.306, 1.024, 2.072, 3.127, 3.788, 4.11]}, "notes_on_the_results": {"remarks": ["HSE06's highest filled and lowest empty levels at Γ, which may be a defect's, lie 5.41, 5.35, 5.36, 5.70 eV apart in the cells. It puts the six levels on each side of the gap 1.14 eV further apart, on average, than r²SCAN does.", "Tauc's line is fitted to the cells' mean r²SCAN spectrum of independent electrons, raised by that much, where α is 30,000 to 200,000 cm⁻¹. α first reaches 10,000 cm⁻¹ at 5.80 eV and 100,000 cm⁻¹ at 6.55 eV.", "The cells' own indices are 1.980, 1.946, 1.916, 1.958, and those cells' mean density is 7.260 g/cm³."]}, "run_times": ["melt and quench on the learned potential PET-MAD-S 1.6, 4 runs (97 to 100 atoms): 4,028 to 4,944 s each on 4 vCPUs (AMD EPYC, Intel Xeon).", "r²SCAN+rVV10 relaxation in VASP, 6 runs (97 to 100 atoms): 232 to 399 s each on 16 vCPUs (AMD EPYC, Intel Xeon).", "r²SCAN response to a field in VASP, 4 runs (97 to 100 atoms): 766 to 1,595 s each on 16 vCPUs (AMD EPYC, Intel Xeon).", "r²SCAN+rVV10 force constants in VASP, 4 runs (97 to 100 atoms): 550 to 874 s each on 16 vCPUs (AMD EPYC, Intel Xeon).", "r²SCAN+rVV10 elastic constants in VASP, 6 runs (97 to 100 atoms): 650 to 1,843 s each on 16 vCPUs (AMD EPYC, Intel Xeon).", "HSE06 levels in VASP, 4 runs (97 to 100 atoms): 132 to 432 s each on 16 vCPUs (AMD EPYC, Intel Xeon).", "r²SCAN optical spectrum in VASP, 4 runs (97 to 100 atoms): 400 to 809 s each on 16 vCPUs (AMD EPYC, Intel Xeon).", "melt and quench on the learned potential PET-MAD-S 1.6 (with VASP's single points, to correct its pressure), 2 runs (97 to 100 atoms): 3,298 to 6,639 s each on 4 vCPUs (AMD EPYC, Intel Xeon)."]}